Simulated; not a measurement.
{"formula": "C14H14CuN4O8", "space_group": "P-1", "property": "electric field gradients and quadrupole couplings", "method": {"name": "r²SCAN+rVV10", "program": "dft", "known_error": "In our tests on 74 crystals, none a known magnet or with a U, 83 quadrupole couplings lay typically 10% from the measured ones, but small ones can be far off, and in four salts with nearly degenerate d orbitals Fe's Mössbauer splittings were mostly 1.6 to 3 times too large."}, "notes": ["The gradients are for atoms at rest. Vzz is the tensor's principal value of largest size. A coupling is the size of eQVzz/h, for the isotope's tabulated quadrupole moment Q (Stone, IAEA, INDC(NDS)-0833, 2021). A site's number counts its element's sites in the structure's order.", "The gradients are those of the magnetic state, whose order, uneven filling of the orbitals or slight distortion can give a site a gradient or an asymmetry that the structure's symmetry forbids. Where it makes a site's atoms differ, the largest is given. An NQR line leaves out the hyperfine field of that order, which would split it.", "Our tests had no ²H, and no ¹⁴N in a molecule. Where water or a CH₃, NH₃ or NH₄ group turns, a measured coupling is an average, and can be far smaller.", "The remaining notes are on the crystal's structure and ground state.", "r²SCAN binds monovalent Cu in oxides too weakly against divalent Cu and the metal, by about 0.1 eV for each Cu atom in our test against measurement. So it makes Cu₂O unstable against CuO and Cu, though the real one is stable.", "Without a U, the gap in r²SCAN+rVV10 of a compound with moments on an open d shell can be several times too narrow.", "r²SCAN+rVV10 can choose the wrong magnetic order, or give one to a crystal that really has none."], "caution": "Some of these results are doubtful; see the notes after them.", "values": {"sites": {"Cu": {"Vzz_1e21_V_per_m2": -4.61, "asymmetry": 0.11, "Vzz_axis": "at 85° to its shortest bond (to O)", "isotope": "63Cu", "quadrupole_coupling_size_MHz": 24.5, "highest_NQR_line_MHz": 12.3}, "C1": {"Vzz_1e21_V_per_m2": 3.45, "asymmetry": 0.36}, "C2": {"Vzz_1e21_V_per_m2": 3.53, "asymmetry": 0.35}, "C3": {"Vzz_1e21_V_per_m2": -2.15, "asymmetry": 0.23}, "C4": {"Vzz_1e21_V_per_m2": 3.99, "asymmetry": 0.26}, "C5": {"Vzz_1e21_V_per_m2": 3.89, "asymmetry": 0.28}, "C6": {"Vzz_1e21_V_per_m2": -2.85, "asymmetry": 0.35}, "C7": {"Vzz_1e21_V_per_m2": -2.79, "asymmetry": 0.43}, "O1": {"Vzz_1e21_V_per_m2": -13.7, "asymmetry": 0.23, "isotope": "17O", "quadrupole_coupling_size_MHz": 8.47, "highest_NQR_line_MHz": 2.51}, "O2": {"Vzz_1e21_V_per_m2": -13.6, "asymmetry": 0.3, "isotope": "17O", "quadrupole_coupling_size_MHz": 8.41, "highest_NQR_line_MHz": 2.48}, "O3": {"Vzz_1e21_V_per_m2": 10.5, "asymmetry": 0.61, "isotope": "17O", "quadrupole_coupling_size_MHz": 6.49, "highest_NQR_line_MHz": 1.83}, "O4": {"Vzz_1e21_V_per_m2": 10.5, "asymmetry": 0.83, "isotope": "17O", "quadrupole_coupling_size_MHz": 6.52, "highest_NQR_line_MHz": 1.77}, "N1": {"Vzz_1e21_V_per_m2": -4.25, "asymmetry": 0.11, "isotope": "14N", "quadrupole_coupling_size_MHz": 2.1, "highest_NQR_line_MHz": 1.64}, "N2": {"Vzz_1e21_V_per_m2": -4.48, "asymmetry": 0.04, "isotope": "14N", "quadrupole_coupling_size_MHz": 2.21, "highest_NQR_line_MHz": 1.68}, "H1": {"Vzz_1e21_V_per_m2": 2.85, "asymmetry": 0.07, "isotope": "2H", "quadrupole_coupling_size_MHz": 0.197, "highest_NQR_line_MHz": 0.151}, "H2": {"Vzz_1e21_V_per_m2": 2.77, "asymmetry": 0.11, "isotope": "2H", "quadrupole_coupling_size_MHz": 0.191, "highest_NQR_line_MHz": 0.149}, "H3": {"Vzz_1e21_V_per_m2": 2.61, "asymmetry": 0.09, "isotope": "2H", "quadrupole_coupling_size_MHz": 0.18, "highest_NQR_line_MHz": 0.14}, "H4": {"Vzz_1e21_V_per_m2": 2.61, "asymmetry": 0.05, "isotope": "2H", "quadrupole_coupling_size_MHz": 0.181, "highest_NQR_line_MHz": 0.138}, "H5": {"Vzz_1e21_V_per_m2": 2.93, "asymmetry": 0.08, "isotope": "2H", "quadrupole_coupling_size_MHz": 0.202, "highest_NQR_line_MHz": 0.156}, "H6": {"Vzz_1e21_V_per_m2": 2.6, "asymmetry": 0.11, "isotope": "2H", "quadrupole_coupling_size_MHz": 0.18, "highest_NQR_line_MHz": 0.14}, "H7": {"Vzz_1e21_V_per_m2": 2.63, "asymmetry": 0.09, "isotope": "2H", "quadrupole_coupling_size_MHz": 0.182, "highest_NQR_line_MHz": 0.14}}}, "structure": {"cell": {"a": 7.119, "b": 7.544, "c": 8.437, "alpha": 111.13, "beta": 95.04, "gamma": 116.99}, "sites": [["Cu", "1a", 0, 0, 0], ["C", "2i", 0.1849, 0.8197, 0.7666], ["C", "2i", 0.2164, 0.4227, 0.0155], ["C", "2i", 0.3048, 0.7124, 0.4204], ["C", "2i", 0.3371, 0.7294, 0.7257], ["C", "2i", 0.3635, 0.6757, 0.1307], ["C", "2i", 0.3641, 0.2278, 0.5948], ["C", "2i", 0.379, 0.2211, 0.4337], ["O", "2i", 0.0568, 0.8036, 0.6467], ["O", "2i", 0.0992, 0.3519, 0.8645], ["O", "2i", 0.2035, 0.9032, 0.9333], ["O", "2i", 0.2333, 0.3069, 0.089], ["N", "2i", 0.4143, 0.7421, 0.5734], ["N", "2i", 0.4381, 0.7326, 0.3175], ["H", "2i", 0.1402, 0.6817, 0.3858], ["H", "2i", 0.2316, 0.2056, 0.6537], ["H", "2i", 0.2697, 0.752, 0.1141], ["H", "2i", 0.2466, 0.5554, 0.7018], ["H", "2i", 0.2617, 0.1972, 0.3269], ["H", "2i", 0.4834, 0.8209, 0.8402], ["H", "2i", 0.5082, 0.74, 0.0854]], "relaxed_in": "r²SCAN+rVV10", "starting_structure": "a measured one from the Crystallography Open Database"}, "ground_state": {"method": "r²SCAN+rVV10", "program": "dft", "energy_above_hull_meV_per_atom": 216, "magnetic_order": "ferromagnetic", "kind_of_order_is_decided_in_this_method": false}, "notes_on_the_results": {"notes": ["By Löwdin's projections, Cu's d orbitals hold 9.30 electrons, and dxy + dx²−y² − (dxz + dyz)/2 − dz² is −0.58, with z along the axis of Vzz. These counts move charge from anions to cations, so they compare only between sites with like neighbours, and to about 0.03 electron. A positive imbalance makes Vzz more positive, but uneven p orbitals, which aren't counted, often outweigh it.", "Where the asymmetry is near 1, Vzz's sign and axis say little.", "The remaining notes are on the crystal's structure and ground state.", "The magnetic order is undecided, since the lowest states are too close to rank with confidence. The spins lie 7.1 Å or more apart and hardly couple, so they would be paramagnetic at all but the lowest temperatures.", "The gap depends on the order: in r²SCAN+rVV10 and on the same k-points, another state, with opposed spins and no net moment, has a gap that is 0.07 eV wider."]}, "run_times": {"this_property": ["r²SCAN+rVV10 single point with electric field gradients (41 atoms, 120 k-points, spin-polarised): 53 s on 16 vCPUs (AMD EPYC).", "r²SCAN+rVV10 single point (41 atoms, 120 k-points, spin-polarised): 69 s on 16 vCPUs (AMD EPYC).", "Together these used 33 vCPU-minutes."]}}